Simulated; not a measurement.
{"formula": "CaVF6", "space_group": "P-1", "property": "infrared spectrum", "method": {"name": "r²SCAN+U (U = 1 eV on V), from the harmonic vibrations at Γ and the Born charges, with those charges from Berry phases, and with the electronic permittivity in HSE06", "program": "dft", "known_error": "In our tests of r²SCAN on 200 measured infrared and Raman lines of 41 crystals, half of the frequencies were within 1.6% and nine in ten within 7%, soft ones worst, but no intensity was compared with a measurement; none of those tests was on a magnet."}, "notes": ["In our tests HSE06's electronic permittivity was 5% below the measured one in MnO, and 7 to 25% below PBEsol+U's in four oxides.", "By symmetry, the optical modes are 9Ag, seen in Raman spectra alone; and 12Au, seen in infrared spectra alone.", "Only a few kinds of bond are examined in naming a mode's motion, so it may also stretch others.", "The lines are at their harmonic, transverse frequencies. Stability away from Γ wasn't calculated. Intensities are areas, averaged over directions and for a mole of the formula as it's written. A relative one has the largest as 100, and is null where symmetry forbids the line. Only the main shares of the kinetic energy are given.", "The remaining notes are on the crystal's structure and ground state.", "The crystal's structure is within 0.1 Å of space group R-3.", "In our tests on five chlorides and bromides, the gap in r²SCAN with a U was up to 1.5 eV too narrow. We have tested no fluoride, whose gap may be several eV too narrow.", "r²SCAN+U can choose the wrong magnetic order, or give one to a crystal that really has none.", "A U can give moments to a compound with one d electron that really has none, as it does the metal SrVO₃, and VO₂, whose ions really pair.", "With a U, an order of the d orbitals can distort a crystal far more than it really does."], "caution": "Some of these results are doubtful; see the notes after them.", "structure": {"cell": {"a": 5.362, "b": 5.362, "c": 5.699, "alpha": 62.13, "beta": 62.45, "gamma": 60.53}, "sites": [["Ca", "1a", 0, 0, 0], ["V", "1h", 0.5, 0.5, 0.5], ["F", "2i", 0.1669, 0.3909, 0.7204], ["F", "2i", 0.2789, 0.8379, 0.2733], ["F", "2i", 0.3843, 0.7168, 0.7278]], "relaxed_in": "r²SCAN+U (U = 1 eV on V)", "starting_structure": "a calculated one from the Materials Project"}, "values": {"infrared_active_lines": 12, "strongest_line_cm-1": 577, "its_intensity_km_per_mol": 847, "total_intensity_km_per_mol": 3415, "highest_polar_longitudinal_frequency_cm-1": 723, "lines": [{"frequency_cm-1": 84, "symmetry": "Ag", "relative_intensity": null, "raman_active": true, "kinetic_energy": "F 100%", "motion": "turns VF₆ groups"}, {"frequency_cm-1": 90, "symmetry": "Ag", "relative_intensity": null, "raman_active": true, "kinetic_energy": "F 100%", "motion": "turns VF₆ groups"}, {"frequency_cm-1": 142, "symmetry": "Au", "relative_intensity": 9, "raman_active": false, "kinetic_energy": "F 82%, Ca 18%", "motion": "bends VF₆ groups"}, {"frequency_cm-1": 149, "symmetry": "Au", "relative_intensity": 8, "raman_active": false, "kinetic_energy": "F 86%", "motion": "bends VF₆ groups"}, {"frequency_cm-1": 149, "symmetry": "Ag", "relative_intensity": null, "raman_active": true, "kinetic_energy": "F 100%", "motion": "turns VF₆ groups"}, {"frequency_cm-1": 165, "symmetry": "Au", "relative_intensity": 7, "raman_active": false, "kinetic_energy": "F 76%, Ca 23%", "motion": "bends VF₆ groups"}, {"frequency_cm-1": 214, "symmetry": "Au", "relative_intensity": 20, "raman_active": false, "kinetic_energy": "Ca 47%, F 45%"}, {"frequency_cm-1": 217, "symmetry": "Au", "relative_intensity": 18, "raman_active": false, "kinetic_energy": "F 48%, Ca 43%"}, {"frequency_cm-1": 244, "symmetry": "Au", "relative_intensity": 22, "raman_active": false, "kinetic_energy": "F 70%, Ca 24%", "motion": "bends VF₆ groups"}, {"frequency_cm-1": 264, "symmetry": "Ag", "relative_intensity": null, "raman_active": true, "kinetic_energy": "F 100%", "motion": "bends VF₆ groups"}, {"frequency_cm-1": 275, "symmetry": "Ag", "relative_intensity": null, "raman_active": true, "kinetic_energy": "F 100%", "motion": "bends VF₆ groups"}, {"frequency_cm-1": 292, "symmetry": "Ag", "relative_intensity": null, "raman_active": true, "kinetic_energy": "F 100%", "motion": "stretches V–F antisymmetrically"}, {"frequency_cm-1": 300, "symmetry": "Ag", "relative_intensity": null, "raman_active": true, "kinetic_energy": "F 100%", "motion": "bends VF₆ groups"}, {"frequency_cm-1": 331, "symmetry": "Au", "relative_intensity": 7, "raman_active": false, "kinetic_energy": "F 46%, Ca 29%, V 26%", "motion": "bends VF₆ groups"}, {"frequency_cm-1": 341, "symmetry": "Au", "relative_intensity": 9, "raman_active": false, "kinetic_energy": "F 55%, V 23%, Ca 21%", "motion": "bends VF₆ groups"}, {"frequency_cm-1": 354, "symmetry": "Au", "relative_intensity": 9, "raman_active": false, "kinetic_energy": "F 54%, Ca 24%, V 23%", "motion": "bends VF₆ groups"}, {"frequency_cm-1": 497, "symmetry": "Ag", "relative_intensity": null, "raman_active": true, "kinetic_energy": "F 100%", "motion": "stretches V–F antisymmetrically"}, {"frequency_cm-1": 549, "symmetry": "Au", "relative_intensity": 95, "raman_active": false, "kinetic_energy": "F 56%, V 44%", "motion": "stretches V–F antisymmetrically"}, {"frequency_cm-1": 550, "symmetry": "Au", "relative_intensity": 98, "raman_active": false, "kinetic_energy": "F 59%, V 41%", "motion": "stretches V–F antisymmetrically"}, {"frequency_cm-1": 577, "symmetry": "Au", "relative_intensity": 100, "raman_active": false, "kinetic_energy": "F 56%, V 44%", "motion": "stretches V–F antisymmetrically"}, {"frequency_cm-1": 638, "symmetry": "Ag", "relative_intensity": null, "raman_active": true, "kinetic_energy": "F 100%", "motion": "stretches V–F symmetrically"}]}, "ground_state": {"method": "r²SCAN+U", "program": "dft", "energy_above_hull_meV_per_atom": 0, "magnetic_order": "ferromagnetic", "kind_of_order_is_decided_in_this_method": false}, "notes_on_the_results": {"notes": ["The second strongest line, at 550 cm⁻¹, is 98% as strong as the strongest, so a small error could make them change places.", "The Born charges, as means over directions and each element's atoms, are 2.69 for Ca, 4.29 for V and −1.16 for F. A line's dipole needn't follow from the mean Born charges, since their principal values run from −2.29 to −0.56 for F.", "The remaining notes are on the crystal's structure and ground state.", "The crystal's relaxation began in space group R-3 with 8 atoms in the primitive cell, and didn't keep that symmetry.", "The magnetic order is undecided, since the lowest states are too close to rank with confidence.", "The gap depends on the order: in r²SCAN+U and on the same k-points, another state, with opposed spins and no net moment, has a gap that is 0.07 eV wider."]}, "run_times": {"this_property": ["r²SCAN+U finite-difference Γ-point phonons with their ground state (8 atoms, 6×6×6 k-mesh, spin-polarised): 10 min on 16 vCPUs (AMD EPYC).", "r²SCAN+U single point with Berry-phase polarisation, 25 runs (8 atoms, 7×7×7 k-mesh, spin-polarised): 14 to 35 s each on 16 vCPUs, summing to 11 min.", "HSE06 single point (8 atoms, 4×4×4 k-mesh, spin-polarised): 2.6 min on 16 vCPUs (AMD EPYC).", "HSE06 DFPT permittivity and Born charges with their ground state (8 atoms, 4×4×4 k-mesh, further k-points of its own for the field's response, spin-polarised): 4.2 min on 16 vCPUs (Intel Xeon).", "Together these used 7.4 vCPU-hours."]}}